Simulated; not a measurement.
{"material": "amorphous SiO₂/largely crystalline HfO₂ with an oxide layer of 75% Ba and 25% Sr", "family": "dipole layers between amorphous silica and largely crystalline hafnia", "design": {"dopant": "Sr", "codopant": "Ba", "share": 75}, "added_cations_1e14_per_cm2": {"Ba": 5.44, "Sr": 1.81}, "method": "Learned potentials made this structure. NEP89 quenched the two films, and PET-MAD relaxed them, and then, with every mass set to 25 u, melted the middle of the stack at 5000 K, held it at 3200 K for 4.5 ps, cooled it to 1400 K in 9 ps and then to 100 K, and relaxed it. r²SCAN at 500 eV (PAW, Γ point, dipole correction) then relaxed it for up to 12 steps, towards 0.12 eV/Å. Atoms tagged 0 stayed where the potentials put them, and those tagged 2 moved as one body. The undoped stacks' and crystalline oxides' values were calculated beforehand in the DFT code, with the same PAW files. A threshold shift is the vacuum step of a blank, which is the same stack with a layer of HfO₂, less this stack's.", "check_against_measurements": "This method missed its check: for six elements, differences between mean shifts were 0.32 V off, where 0.25 was allowed and predicting no change gives 0.44. That supports a large change's direction, and not its size. The other quantities are unchecked. No measured shift was compared for Ba. Measured with Sr alone, in other stacks: the most negative of five caps of unknown dose (Kirsch et al., Applied Physics Letters, 2008), whose shifts were 0.25 to 0.6 V in size (Sivasubramani et al., VLSI Symposium 2007).", "limits": "There is no silicon channel, gate metal or fixed charge, and the layer was put at the interface by hand. The potentials have no explicit long-range electrostatics. PET-MAD's energies favour large dipoles more than r²SCAN's do, so it probably exaggerates differences between layers. The slab's free faces can set its gap. The melt's height is fixed by an assumed volume for each oxide, which the added thickness mostly repeats.", "note": "This is one small glass. Its step scatters from glass to glass by 0.6 to 1.2 V, depending on the layer, so only the mean of many is a prediction. A state's shares are as the DFT code divides it among the atoms, and another division would give other shares.", "zero_of_the_shifts": "The blank only adds HfO₂ to HfO₂, which should shift nothing, yet its vacuum step lies 0.26 ± 0.05 V from that of the stack with no layer, for an unknown cause. So the zero of these shifts is unsure by about that much, and those from the blank were mostly more negative than the measured ones.", "threshold_shift_of_all_cells_V": {"mean": -1.369, "standard_error": 0.078, "cells": 128, "mean_from_the_stack_with_no_layer": -1.104}, "r2SCAN": {"vacuum_step_hafnia_less_silica_eV": 0.455, "slab_gap_eV": 3.207, "highest_filled_state_shares": {"O": 0.94, "Si": 0.0, "Hf": 0.05, "Ba": 0.0, "Sr": 0.0}, "lowest_empty_state_shares": {"O": 0.7, "Si": 0.19, "Hf": 0.01, "Ba": 0.05, "Sr": 0.05}, "threshold_shift_V": -2.13, "largest_force_left_eV_per_angstrom": 0.11, "dopants": {"Ba": {"effective_coordination_number": 5.38, "oxygen_bond_angstrom": 2.676, "share_of_its_oxygens_on_Si": 0.4, "share_of_its_oxygens_on_Hf": 0.7}, "Sr": {"effective_coordination_number": 3.87, "oxygen_bond_angstrom": 2.491, "share_of_its_oxygens_on_Si": 0.75, "share_of_its_oxygens_on_Hf": 0.25}}, "Si_O_Si_bridges": 44, "oxygens_on_one_Si": 8, "O_O_bonds": 0}, "structure_from_the_learned_potentials": {"cell_angstrom": [10.5, 10.5, 30.0], "elements": "O O O Si O O O Si Si Si O O O O Si O O O O O O O O O O Si Si O O O Si Si O Si O O Si O O O Si Si Si O Si O O Si O O O O O O O O Si O Si O O Si Si O Si O Si Si O Si O O O Hf O O Hf O O Hf O O O Hf O O Hf Hf Hf O O Hf Hf O O O Hf Hf O O O O O O O Hf O Hf Hf Hf O O O O O O O Hf O O Hf O O Hf O Hf O O O Hf Hf O Hf O O O O O O O O Hf Hf O O Ba O Ba Sr Ba O O Ba O Ba O O Sr O Ba", "tags": "1001110110101101100000101001101011100010000010100111001000101100001101112212211111121222211122112122221221111212122211112211211111112121122221211111111111111111", "positions_angstrom": [[9.064, 10.359, 12.709], [8.244, 7.063, 5.343], [1.873, 1.411, 7.162], [2.27, 7.327, 11.969], [1.035, 6.809, 12.816], [2.375, 6.614, 10.451], [1.326, 9.439, 7.431], [7.799, 3.962, 13.41], [9.81, 2.628, 9.809], [7.905, 9.722, 8.638], [4.129, 3.289, 15.243], [9.821, 8.393, 6.621], [8.894, 4.834, 14.178], [1.954, 3.251, 12.998], [4.308, 3.884, 6.551], [2.187, 9.003, 12.013], [2.475, 1.15, 11.648], [9.495, 9.501, 8.968], [7.973, 9.884, 5.428], [5.726, 4.216, 5.828], [7.394, 2.097, 5.695], [3.8, 10.243, 7.656], [4.447, 2.571, 17.663], [7.485, 3.846, 7.744], [7.276, 5.698, 9.572], [7.238, 3.66, 6.132], [0.405, 1.994, 6.911], [0.636, 2.714, 10.692], [6.292, 4.072, 14.094], [1.698, 5.361, 7.898], [6.052, 9.858, 11.216], [2.68, 9.256, 8.279], [3.096, 3.637, 10.653], [2.842, 10.173, 11.127], [8.764, 1.702, 10.668], [7.784, 0.582, 7.758], [1.443, 4.853, 6.368], [3.001, 4.612, 5.857], [5.639, 3.646, 10.329], [8.394, 4.509, 5.353], [8.338, 4.94, 8.602], [3.43, 1.327, 7.552], [1.965, 6.646, 8.837], [0.536, 7.417, 8.894], [8.284, 1.124, 12.144], [4.382, 4.26, 8.155], [9.306, 4.153, 9.623], [0.031, 8.687, 8.024], [7.431, 8.528, 7.6], [2.258, 9.88, 9.685], [4.472, 10.168, 11.1], [6.676, 0.653, 11.988], [0.649, 3.451, 6.275], [0.347, 5.81, 5.564], [6.9, 9.69, 9.874], [4.195, 2.248, 6.464], [9.213, 5.822, 5.879], [9.158, 5.789, 7.506], [6.512, 4.952, 10.805], [9.852, 1.128, 6.031], [5.572, 6.026, 11.519], [2.006, 2.754, 11.512], [8.248, 0.815, 6.204], [3.086, 7.684, 8.218], [8.273, 8.459, 6.184], [10.147, 2.132, 8.307], [5.35, 7.136, 12.685], [4.235, 3.387, 9.525], [3.798, 1.894, 9.024], [5.544, 4.053, 15.575], [6.15, 8.498, 12.072], [3.728, 7.188, 12.764], [9.321, 1.008, 22.381], [5.398, 9.845, 23.082], [7.702, 5.608, 19.374], [4.124, 2.702, 24.28], [5.597, 6.165, 22.769], [2.873, 9.449, 20.45], [9.722, 7.903, 22.029], [0.96, 6.087, 18.808], [2.935, 2.212, 20.271], [0.242, 10.066, 20.326], [9.15, 8.442, 15.571], [3.017, 7.728, 24.026], [5.578, 9.704, 20.985], [1.229, 4.378, 22.586], [5.491, 2.632, 22.739], [7.951, 0.965, 23.918], [0.56, 6.374, 22.569], [0.456, 2.965, 20.703], [8.068, 2.404, 19.586], [8.935, 9.086, 17.439], [2.777, 4.381, 23.889], [3.578, 9.682, 24.474], [2.248, 6.2, 20.856], [7.362, 7.044, 21.716], [0.159, 2.576, 22.846], [2.239, 3.943, 20.749], [6.197, 8.113, 23.571], [7.046, 5.953, 24.267], [3.984, 4.285, 22.244], [6.512, 4.351, 22.362], [2.82, 0.313, 14.911], [8.911, 9.486, 23.88], [1.323, 8.323, 23.116], [1.364, 9.289, 18.891], [9.08, 3.845, 22.124], [7.119, 0.663, 20.296], [9.044, 4.319, 20.129], [8.172, 7.587, 23.441], [5.779, 0.504, 18.769], [9.32, 2.635, 24.399], [0.338, 10.068, 17.324], [1.646, 2.711, 24.452], [1.748, 6.136, 24.33], [1.301, 0.719, 22.911], [2.903, 0.113, 18.211], [6.908, 7.581, 19.74], [1.585, 5.521, 16.568], [7.422, 7.745, 17.665], [10.409, 9.815, 22.318], [4.051, 7.755, 22.368], [10.416, 5.724, 20.594], [2.994, 4.197, 16.921], [6.335, 0.022, 24.657], [3.706, 7.59, 20.307], [10.327, 7.724, 18.411], [5.256, 6.304, 20.691], [5.514, 2.084, 20.688], [4.06, 0.588, 20.093], [6.456, 1.455, 17.161], [6.747, 3.382, 16.482], [8.083, 4.279, 23.765], [8.171, 0.471, 17.087], [6.614, 0.904, 22.353], [5.114, 7.952, 18.88], [5.306, 0.563, 15.901], [6.845, 2.718, 24.248], [9.476, 6.011, 23.777], [4.001, 0.906, 22.404], [4.202, 5.993, 24.288], [3.345, 1.175, 16.592], [2.877, 1.101, 24.05], [2.594, 4.595, 18.865], [2.428, 7.558, 18.606], [5.55, 4.175, 19.375], [8.204, 2.367, 13.235], [0.001, 1.864, 18.405], [8.454, 7.906, 13.385], [0.416, 10.406, 14.628], [4.923, 5.294, 16.447], [7.621, 4.495, 11.882], [4.501, 1.652, 13.403], [7.971, 9.426, 19.65], [8.466, 5.662, 16.733], [6.136, 7.021, 14.062], [1.869, 2.583, 16.597], [0.861, 4.932, 14.216], [10.101, 4.522, 18.365], [5.003, 8.059, 16.428]]}, "structure_after_r2SCAN": {"cell_angstrom": [10.5, 10.5, 30.0], "elements": "O O O Si O O O Si Si Si O O O O Si O O O O O O O O O O Si Si O O O Si Si O Si O O Si O O O Si Si Si O Si O O Si O O O O O O O O Si O Si O O Si Si O Si O Si Si O Si O O O Hf O O Hf O O Hf O O O Hf O O Hf Hf Hf O O Hf Hf O O O Hf Hf O O O O O O O Hf O Hf Hf Hf O O O O O O O Hf O O Hf O O Hf O Hf O O O Hf Hf O Hf O O O O O O O O Hf Hf O O Ba O Ba Sr Ba O O Ba O Ba O O Sr O Ba", "tags": "1001110110101101100000101001101011100010000010100111001000101100001101112212211111121222211122112122221221111212122211112211211111112121122221211111111111111111", "positions_angstrom": [[9.285, 10.272, 12.714], [8.244, 7.063, 5.343], [1.873, 1.411, 7.162], [2.341, 7.348, 11.966], [1.082, 6.94, 12.842], [2.375, 6.624, 10.449], [1.326, 9.439, 7.431], [8.028, 3.903, 13.344], [9.851, 2.622, 9.824], [7.905, 9.722, 8.638], [4.498, 3.112, 15.237], [9.821, 8.393, 6.621], [9.134, 4.841, 14.019], [2.054, 3.298, 12.99], [4.308, 3.884, 6.551], [2.344, 9.023, 12.017], [2.522, 1.18, 11.621], [9.495, 9.501, 8.968], [7.973, 9.884, 5.428], [5.726, 4.216, 5.828], [7.394, 2.097, 5.695], [3.8, 10.243, 7.656], [4.935, 2.23, 17.568], [7.485, 3.846, 7.744], [7.279, 5.688, 9.569], [7.238, 3.66, 6.132], [0.405, 1.994, 6.911], [0.7, 2.775, 10.671], [6.58, 3.999, 14.109], [1.698, 5.361, 7.898], [6.123, 9.824, 11.242], [2.68, 9.256, 8.279], [3.149, 3.667, 10.641], [2.937, 10.215, 11.116], [8.872, 1.623, 10.665], [7.784, 0.582, 7.758], [1.443, 4.853, 6.368], [3.001, 4.612, 5.857], [5.703, 3.579, 10.284], [8.394, 4.509, 5.353], [8.338, 4.94, 8.602], [3.43, 1.327, 7.552], [1.965, 6.646, 8.837], [0.536, 7.417, 8.894], [8.473, 1.021, 12.171], [4.382, 4.26, 8.155], [9.314, 4.137, 9.604], [0.031, 8.687, 8.024], [7.431, 8.528, 7.6], [2.306, 9.877, 9.697], [4.567, 10.254, 11.084], [6.852, 0.536, 12.046], [0.649, 3.451, 6.275], [0.347, 5.81, 5.564], [6.905, 9.683, 9.859], [4.195, 2.248, 6.464], [9.213, 5.822, 5.879], [9.158, 5.789, 7.506], [6.562, 4.883, 10.806], [9.852, 1.128, 6.031], [5.585, 5.908, 11.53], [2.059, 2.786, 11.512], [8.248, 0.815, 6.204], [3.086, 7.684, 8.218], [8.273, 8.459, 6.184], [10.147, 2.132, 8.307], [5.404, 7.058, 12.666], [4.272, 3.377, 9.524], [3.798, 1.894, 9.024], [5.935, 3.813, 15.619], [6.128, 8.411, 11.989], [3.774, 7.105, 12.753], [9.866, 0.659, 22.358], [5.943, 9.496, 23.059], [8.174, 5.239, 19.357], [4.669, 2.353, 24.256], [6.142, 5.817, 22.746], [3.385, 9.12, 20.408], [10.264, 7.562, 21.997], [1.393, 5.765, 18.811], [3.515, 1.914, 20.192], [0.766, 9.74, 20.283], [9.542, 8.048, 15.549], [3.562, 7.379, 24.002], [6.126, 9.366, 20.95], [1.774, 4.029, 22.563], [6.036, 2.283, 22.716], [8.496, 0.617, 23.894], [1.104, 6.026, 22.546], [1.001, 2.614, 20.676], [8.592, 2.074, 19.573], [9.376, 8.753, 17.436], [3.322, 4.032, 23.865], [4.123, 9.334, 24.451], [2.759, 5.857, 20.897], [7.892, 6.703, 21.681], [0.704, 2.228, 22.823], [2.756, 3.614, 20.724], [6.741, 7.765, 23.548], [7.591, 5.604, 24.243], [4.528, 3.936, 22.22], [7.056, 4.002, 22.339], [3.162, 0.189, 14.802], [9.456, 9.138, 23.856], [1.868, 7.974, 23.093], [1.855, 8.95, 18.846], [9.619, 3.488, 22.1], [7.64, 0.324, 20.263], [9.529, 3.96, 20.117], [8.717, 7.238, 23.417], [6.282, 0.188, 18.722], [9.865, 2.286, 24.376], [0.793, 9.698, 17.259], [2.191, 2.362, 24.428], [2.292, 5.788, 24.307], [1.846, 0.37, 22.888], [3.389, -0.249, 18.138], [7.387, 7.233, 19.732], [1.993, 5.269, 16.534], [7.876, 7.383, 17.655], [10.953, 9.467, 22.294], [4.596, 7.406, 22.344], [10.913, 5.37, 20.574], [3.381, 3.943, 16.906], [6.88, -0.326, 24.634], [4.192, 7.25, 20.31], [10.786, 7.39, 18.387], [5.767, 5.962, 20.651], [6.057, 1.722, 20.661], [4.582, 0.249, 20.073], [6.873, 1.113, 17.068], [7.182, 3.059, 16.385], [8.628, 3.93, 23.741], [8.591, 0.113, 17.009], [7.159, 0.555, 22.329], [5.594, 7.664, 18.899], [5.688, 0.229, 15.837], [7.39, 2.369, 24.224], [10.021, 5.662, 23.753], [4.546, 0.557, 22.38], [4.747, 5.645, 24.265], [3.756, 0.885, 16.556], [3.421, 0.753, 24.027], [3.068, 4.315, 18.841], [2.897, 7.208, 18.614], [6.011, 3.809, 19.37], [8.431, 2.314, 13.19], [0.467, 1.499, 18.4], [8.638, 7.637, 13.445], [0.844, 9.836, 14.509], [5.374, 5.018, 16.56], [7.705, 4.411, 11.826], [4.649, 1.643, 13.321], [8.485, 9.096, 19.554], [8.88, 5.31, 16.777], [6.231, 6.938, 14.01], [2.308, 2.304, 16.671], [1.098, 5.008, 14.249], [10.574, 4.176, 18.342], [5.406, 7.829, 16.509]]}, "run_times": ["melt and quench of 2 cells with the learned potential PET-MAD, 64 runs (160 atoms): 3,698 to 8,943 s each on 4 vCPUs (AMD EPYC, Intel Xeon).", "r²SCAN relaxation, 128 runs (160 atoms): 133 to 767 s each on 16 vCPUs (AMD EPYC, Intel Xeon).", "HSE06 single point, 4 runs (160 atoms): 456 to 1,087 s each on 16 vCPUs (AMD EPYC, Intel Xeon)."]}